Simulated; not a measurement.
{"formula": "La5Ag4Zn", "space_group": "P4/mmm", "property": "Bader charges", "method": {"name": "r²SCAN, with Bader's analysis of the density", "program": "our DFT code", "known_error": "In our tests on over 100 crystals, our DFT code's and VASP's mean charges of an element differed by 0.01 e in the median, and by about 0.3 e at most, in perchlorates, where our DFT code's match a calculation with all the electrons."}, "notes": ["Sites are numbered by element in the order of the structure's list, and are given only where an element's atoms differ by 0.05 e or more.", "A Bader charge is not an oxidation state: in a salt it's usually smaller, and in an alloy it also counts how the atoms share the space.", "Our own script averages the atoms' charges, and gives any maximum of the density on a bond between two like atoms of a non-metal or metalloid to those atoms.", "Electrons between the atoms, as in an electride, count as an atom's unless the density has a maximum there."], "structure": {"cell": {"a": 3.797, "c": 19.07}, "sites": [["La", "1a", 0, 0, 0], ["La", "2g", 0, 0, 0.2016], ["La", "2g", 0, 0, 0.4051], ["Ag", "2h", 0.5, 0.5, 0.1005], ["Ag", "2h", 0.5, 0.5, 0.3026], ["Zn", "1d", 0.5, 0.5, 0.5]], "relaxed_in": "r²SCAN", "starting_structure": "a calculated one from the Alexandria database"}, "values": {"mean_charges_e": {"La": 1.28, "Ag": -1.3, "Zn": -1.19}, "charges_of_unlike_sites_e": {"La1": 1.32, "La2": 1.33, "La3": 1.21}, "mean_basin_volumes_Å3": {"La": 25.1, "Ag": 30.6, "Zn": 27.1}}, "ground_state": {"method": "r²SCAN", "program": "our DFT code", "energy_above_hull_meV_per_atom": 5, "magnetic_order": "none"}, "run_times": {"this_property": ["Our DFT code, r²SCAN single point with Bader charges (10 atoms, 324 k-points): 27 s on 4 vCPUs (AMD EPYC)."]}}